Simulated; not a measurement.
{"reaction": "[Ir(OH)₂(H₂O)₄]²⁺ + H⁺ + e⁻ ⇌ [Ir(OH)(H₂O)₅]²⁺", "what": "Reduction of Ir(IV) with only water's ligands, at a net charge of +2, to Ir(III), with a proton for each electron", "about": "An equilibrium in water at 25 °C and infinite dilution, of the sort that decides what wet etches, cleans and polishes dissolve and keep in solution. A complex here has one central atom, and is given in its lowest form found, with whatever number of bound waters that has. Ions and ligands are crossed to fill series, so many of these species would really precipitate, polymerise or react further, or form too slowly to be seen, and none of that is considered.", "series": ["Reduction of M(IV) with only water's ligands, at a net charge of +2, to M(III), with a proton for each electron", "Reduction of Ir(IV) with only water's ligands, at a net charge of q, to Ir(III), with a proton for each electron"], "method": {"solvent": "There are two models of the water, both inside a continuum. The fuller one gives each solute 12 explicit outer waters, beyond any that are bound to its centre. The other has no outer waters. The continuum has no hydrogen bonds, and hydrates small or highly charged ions too weakly, so without outer waters a reaction that neutralises charge is often too favourable by many powers of ten.", "structures": "The learned potential OrbMol-v2, with a cheap continuum and corrections from DFT, searched the number of bound waters, the donors, the protons' places, the shape and the conformation. The lowest forms were then relaxed in B3LYP-D4 by PySCF, in C-PCM water with SMD's radii, with def2-SVP on H to F, def2-TZVP on heavier atoms (less the main groups' f functions), and diffuse functions on N, chalcogens and halogens. They were ranked by their free energy in ωB97M-V, the main method, less 8 kJ/mol for each bound water, which is our estimate of its gain from outer waters. The lowest was given outer waters, as were any close second and any likely form with one or two more bound waters, which may last only among outer ones. The lowest of those was then taken, by that method and the potential's vibrations, or by DFT's own where those were in doubt. It's used in every method. The model with no outer waters uses the form from which that cluster was begun, which needn't be its own lowest. Except under its clusters, a species is described below as it is with no outer waters.", "outer_waters": "The learned potential searched about 250 arrangements of the outer waters on that form, and B3LYP-D4 relaxed the whole of the likeliest cluster in which the solute keeps its protons and ligands. Its vibrations are from one-sided differences of DFT's forces, less the potential's estimate of their anharmonic error. A solute X has the chemical potential of X(H₂O)₁₂, less that of (H₂O)₁₂ at a twelfth of the liquid's concentration. One minimum so stands for the liquid's many arrangements. Bound waters may come off as it relaxes, which leaves more than 12 outer ones, and those further ones are subtracted at water's own chemical potential. The solute's conformation isn't searched again among the waters, so it may keep an inner hydrogen bond that they would really open. A free ligand, or an ion with only water's ligands, usually has the mean of two or three independent searches. Any CCSD(T) value with outer waters is ωB97M-V's, plus what CCSD(T) changes in the reaction without them, in which each proton is for this counted as H₃O⁺ less H₂O. There is none if a species has another form among the waters.", "free_energies": "All methods share the terms for nuclear motion: a rigid rotor with B3LYP-D4's unscaled harmonic vibrations, from differences of its forces, with Grimme's free-rotor entropy for modes under about 100 cm⁻¹. Small imaginary wavenumbers, which waters' nearly free turns often give, count as real. The terms include the spin's multiplicity and the symmetry number, which for a complex and its clusters is that of its donors on the nearest ideal polyhedron, halved if it's chiral and its ligand isn't. A linear complex has the whole molecule's, if that is larger. Other forms, conformers and orbital degeneracy aren't counted. Solutes are at 1 mol/L, and water is the pure liquid.", "energies": "Final energies are single points by PySCF, in the def2-TZVPD basis with density fitting, in SMD's continuum of water at 25 °C, with SMD18's radii for Br and I and at least 2 Å for each metal. Elements past Kr have def2's scalar-relativistic core potentials, and there is no other relativity, no spin–orbit coupling and no counterpoise correction. The second continuum is C-PCM, with 1.2 times the van der Waals radii (1.32 Å for H, and at least 2.4 Å for metals) and no surface tensions. The values in a vacuum are on the same structures. There most ions with two or more negative charges don't bind their last electrons, which only the basis holds in. Open shells are unrestricted. Several fillings of the centre's open shell were tried where its levels lie close.", "water": "With outer waters, a water molecule's chemical potential is the step from (H₂O)₁₂ to (H₂O)₁₃, by the means of about 16 searches of each. Without them, it's that of one molecule in the continuum, at 55.34 mol/L.", "electrons": "The electron is at the standard hydrogen electrode, with H₂ gas at 1 bar calculated in the same method.", "properties": "Charges, spins and Wiberg's bond orders are of ωB97M-V's orbitals in SMD, in intrinsic atomic orbitals that are built on the free atoms' Hartree–Fock orbitals. The frontier levels are that calculation's too, where the lowest empty one is often a diffuse state, and the dipole is about the centre of mass.", "tests": "Of 464 species that were searched again with twice the starts, 13 came out over 14 kJ/mol lower with outer waters, which is 2.5 powers of ten in a constant, and 13 as much higher. The largest fall was 25 kJ/mol. Of 925 searches of outer waters on ions that had several, 1 ended over 25 kJ/mol above their middle one, or the lower of two. Such a stray is left out, but wouldn't be noticed in a complex with a ligand, which nearly always has only one. In 189 reactions with no outer waters, ωB97M-V/def2-QZVPPD was 2.9 kJ/mol from the main method on average (4.2% of their free energies' mean size). In 189 reactions with no outer waters, ωB97M-V by Psi4 was 0.9 kJ/mol from the main method on average (1.3% of their free energies' mean size).", "runs": "The runs below include those on rival forms, whose warnings needn't apply to the forms that are used."}, "results": [{"model": "with 12 outer waters", "equation": "[Ir(OH)₂(H₂O)₄]²⁺ + H⁺ + e⁻ ⇌ [Ir(OH)(H₂O)₅]²⁺", "known_error": "Against 76 potentials that were measured, or follow from measured constants, ωB97M-V's values with 12 outer waters were 0.20 V off on average (34% of their mean size), with a mean error of +0.12. The other methods' average misses were: PBE0-D3(BJ) 0.19, r²SCAN-D4 0.31, CCSD(T) 0.08 (on 12). Between like-charged cases that differ only in the ion or the ligand, the 104 changes were off by 35% of their measured mean size, and 96% of the 83 of 0.2 V or more had the right sign. Within one oxidation state, the 46 changes were off by 14% of their measured mean size, and 100% of the 35 of 0.2 V or more had the right sign. The check of ωB97M-V, whose marks were 0.3 V, 50% and 85%, was passed. For the 7 with this case's charges, the mean error was +0.11, with a standard deviation of 0.21. For the 47 with only water's ligands, the mean error was +0.14, with a standard deviation of 0.27. Too few have this ion to give an error for those.", "scatter": "Independent searches of one solute's outer waters scatter by about 6 kJ/mol, which here is a standard deviation of about 0.05 in the value.", "standard potential against the hydrogen electrode, in V": {"ωB97M-V": 1.29, "PBE0-D3(BJ)": 1.04, "r²SCAN-D4": 0.66}, "agreement": "The 3 methods agree in sign, and span 0.63, or 49% of ωB97M-V's value. They share the structures and the model of the water, whose errors aren't in that spread."}, {"model": "with no outer waters", "equation": "[Ir(OH)₂(H₂O)₄]²⁺ + H⁺ + e⁻ ⇌ [Ir(OH)(H₂O)₅]²⁺", "known_error": "Against 76 potentials that were measured, or follow from measured constants, ωB97M-V's values with no outer waters were 0.47 V off on average (83% of their mean size), with a mean error of +0.43. The other methods' average misses were: PBE0-D3(BJ) 0.36, r²SCAN-D4 0.27, LC-ωPBE-D3(BJ) 0.44, CCSD(T) 0.29 (on 12). Between like-charged cases that differ only in the ion or the ligand, the 104 changes were off by 29% of their measured mean size, and 99% of the 83 of 0.2 V or more had the right sign. Within one oxidation state, the 46 changes were off by 18% of their measured mean size, and 100% of the 35 of 0.2 V or more had the right sign. The check of ωB97M-V, whose marks were 0.3 V, 50% and 85%, was missed. For the 7 with this case's charges, the mean error was +0.40, with a standard deviation of 0.06. For the 47 with only water's ligands, the mean error was +0.43, with a standard deviation of 0.37. Too few have this ion to give an error for those.", "standard potential against the hydrogen electrode, in V": {"ωB97M-V": 1.34, "PBE0-D3(BJ)": 1.07, "r²SCAN-D4": 0.69, "LC-ωPBE-D3(BJ)": 1.23}, "agreement": "The 4 methods agree in sign, and span 0.65, or 49% of ωB97M-V's value. They share the structures and the model of the water, whose errors aren't in that spread.", "in_another_continuum": {"ωB97M-V in C-PCM": 1.47}}], "change_per_unit_of_pH_V": -0.059, "free_energy's_parts_kJ_per_mol, with H₂ as the reductant": {"ωB97M-V energy in a vacuum": -197.5, "ωB97M-V SMD solvation": 41.7, "B3LYP-D4 nuclear motion, with spin and symmetry": 26.1, "total with no outer waters": -129.7, "ωB97M-V change to the model with outer waters": 5.2, "total with 12 outer waters": -124.5}, "species": [{"species": "[Ir(OH)₂(H₂O)₄]²⁺", "spin": "doublet", "spins_tried": ["doublet"], "ωB97M-V_⟨S²⟩": 0.753, "coordination_number": 6, "shape": "octahedral", "opposite_each_other": ["H₂O and H₂O", "H₂O and OH", "H₂O and OH"], "bonds_to_the_centre": [{"donor": "OH", "B3LYP-D4_lengths_Å": [1.907, 1.908], "ωB97M-V_bond_orders": [0.82, 0.81]}, {"donor": "H₂O", "B3LYP-D4_lengths_Å": [2.055, 2.056, 2.099, 2.099], "ωB97M-V_bond_orders": [0.39, 0.39, 0.31, 0.31]}], "ωB97M-V_charges_e": {"Ir": 1.7, "H₂O, on average": 0.25, "OH, on average": -0.36}, "ωB97M-V_spin_on_the_centre": 0.68, "most_positive_proton": {"on": "O", "ωB97M-V_charge_e": 0.461, "B3LYP-D4_bond_length_Å": 0.977}, "ωB97M-V_levels_eV": {"highest filled": -10.263, "lowest empty": -2.116}, "ωB97M-V_dipole_D": 6.48, "ωB97M-V_SMD_solvation_energy_kJ_per_mol": -1017.0, "B3LYP-D4_zero_point_energy_kJ_per_mol": 348.1, "symmetry_number": 2, "searched": {"relaxations by the learned potential": 396, "constitutions ranked by DFT": 12, "forms that DFT began to relax": 12}, "B3LYP-D4_harmonic_wavenumbers_cm⁻¹": "116 139 153 165 177 186 197 201 212 235 243 254 288 372 406 413 440 482 509 568 571 633 670 680 695 818 828 867 899 1101 1111 1592 1600 1601 1609 3667 3673 3693 3695 3713 3720 3737 3737 3767 3768", "B3LYP-D4_atoms_Å": "Ir 0.000 0.000 0.000; O -0.043 -1.992 -0.661; O -1.893 -0.038 0.237; O 0.254 1.785 0.622; O 0.399 -0.618 1.920; O 2.060 -0.102 -0.392; O -0.361 0.574 -1.940; H 0.356 0.112 2.567; H -2.125 -0.288 1.149; H 2.298 -0.379 -1.296; H -0.610 -2.155 -1.437; H -1.272 0.901 -2.073; H 0.111 2.426 -0.097; H -0.203 -1.312 2.252; H -0.283 -2.660 0.008; H 2.560 -0.673 0.219; H 0.232 1.278 -2.267", "its_clusters_with_outer_waters": [{"hydrogen_bonds_given_to_the_outer_waters": 8, "hydrogen_bonds_taken_from_them": 3, "ωB97M-V_charge_on_them_e": 0.67, "B3LYP-D4_bonds_to_the_centre_Å": {"OH": [1.919, 1.946], "H₂O": [2.046, 2.061, 2.064, 2.08]}, "ωB97M-V_chemical_potential_less_that_with_no_outer_waters_kJ_per_mol": -73.6}, {"hydrogen_bonds_given_to_the_outer_waters": 10, "hydrogen_bonds_taken_from_them": 4, "ωB97M-V_charge_on_them_e": 0.65, "B3LYP-D4_bonds_to_the_centre_Å": {"OH": [1.934, 1.949], "H₂O": [2.052, 2.054, 2.058, 2.068]}, "ωB97M-V_chemical_potential_less_that_with_no_outer_waters_kJ_per_mol": -80.8}, {"hydrogen_bonds_given_to_the_outer_waters": 10, "hydrogen_bonds_taken_from_them": 4, "ωB97M-V_charge_on_them_e": 0.66, "B3LYP-D4_bonds_to_the_centre_Å": {"OH": [1.921, 1.943], "H₂O": [2.057, 2.065, 2.066, 2.069]}, "ωB97M-V_chemical_potential_less_that_with_no_outer_waters_kJ_per_mol": -83.3}], "the_first_cluster's_B3LYP-D4_atoms_Å": "Ir 0.000 0.000 0.000; O -1.056 -1.656 -0.684; O -1.637 0.743 0.746; O 1.102 1.431 0.649; O 0.387 -1.017 1.750; O 1.636 -0.851 -0.888; O -0.366 1.020 -1.757; H 0.347 -0.394 2.556; H -1.718 0.536 1.692; H 1.496 -1.124 -1.853; H -1.626 -1.439 -1.481; H -1.037 0.491 -2.292; H 1.166 2.139 -0.015; H -0.330 -1.691 1.892; H -1.555 -2.105 0.062; H 1.968 -1.678 -0.413; H -0.820 1.887 -1.531; O 0.439 -3.934 -1.606; H -0.063 -4.751 -1.744; H -0.204 -3.272 -1.280; O -1.632 3.105 -0.728; H -2.476 3.336 -1.145; H -1.862 2.484 -0.004; O 0.185 0.540 3.804; H 0.577 1.406 3.612; H -0.785 0.705 3.883; O -4.622 0.147 -2.653; H -5.286 -0.538 -2.827; H -4.568 0.213 -1.667; O -2.064 -0.645 -2.850; H -3.020 -0.385 -2.918; H -1.739 -0.946 -3.730; O -4.240 0.368 0.061; H -4.687 1.177 0.354; H -3.275 0.551 0.188; O -3.919 -1.181 2.432; H -3.502 -0.488 2.988; H -4.170 -0.707 1.609; O 2.400 -3.140 0.147; H 2.126 -3.237 1.072; H 1.738 -3.650 -0.375; O 1.373 -1.883 -3.272; H 1.076 -2.746 -2.911; H 0.674 -1.625 -3.911; O -1.816 -2.598 1.617; H -1.915 -3.542 1.815; H -2.630 -2.134 1.970; O -2.570 0.794 3.942; H -2.833 0.693 4.871; H -2.882 1.680 3.695; O -0.705 -1.349 -5.110; H -0.923 -2.133 -5.639; H -0.584 -0.634 -5.756"}, {"species": "[Ir(OH)(H₂O)₅]²⁺", "spin": "singlet", "spins_tried": ["singlet"], "coordination_number": 6, "shape": "octahedral", "opposite_each_other": ["H₂O and H₂O", "H₂O and H₂O", "H₂O and OH"], "bonds_to_the_centre": [{"donor": "OH", "B3LYP-D4_lengths_Å": [1.996], "ωB97M-V_bond_orders": [0.58]}, {"donor": "H₂O", "B3LYP-D4_lengths_Å": [2.063, 2.064, 2.066, 2.066, 2.134], "ωB97M-V_bond_orders": [0.38, 0.38, 0.38, 0.38, 0.28]}], "ωB97M-V_charges_e": {"Ir": 1.37, "H₂O, on average": 0.24, "OH": -0.55}, "most_positive_proton": {"on": "O", "ωB97M-V_charge_e": 0.453, "B3LYP-D4_bond_length_Å": 0.975}, "ωB97M-V_levels_eV": {"highest filled": -9.305, "lowest empty": 0.366}, "ωB97M-V_dipole_D": 4.8, "ωB97M-V_SMD_solvation_energy_kJ_per_mol": -975.4, "B3LYP-D4_zero_point_energy_kJ_per_mol": 375.2, "symmetry_number": 4, "searched": {"relaxations by the learned potential": 264, "constitutions ranked by DFT": 4, "forms that DFT began to relax": 5}, "B3LYP-D4_harmonic_wavenumbers_cm⁻¹": "43i 56 96 121 131 136 158 164 174 188 196 201 217 222 247 419 463 467 491 500 587 609 657 670 674 678 778 802 845 853 866 1011 1586 1598 1602 1606 1610 3676 3682 3683 3688 3715 3750 3751 3752 3753 3774 3783", "B3LYP-D4_atoms_Å": "Ir 0.000 0.000 0.000; O 0.801 1.897 -0.165; O -0.808 -1.891 0.198; O -0.733 0.030 -1.856; O -1.742 0.824 0.740; O 0.736 -0.108 2.000; O 1.727 -0.827 -0.769; H -2.140 0.299 1.459; H -0.138 -2.597 0.244; H 1.246 -0.917 2.186; H 2.538 -0.332 -0.548; H 0.178 2.601 0.095; H -0.750 0.947 -2.171; H -2.427 0.895 0.049; H 1.682 -0.849 -1.744; H -1.379 -2.117 -0.560; H 1.329 0.630 2.229; H 1.081 2.115 -1.074", "its_clusters_with_outer_waters": [{"hydrogen_bonds_given_to_the_outer_waters": 10, "hydrogen_bonds_taken_from_them": 6, "ωB97M-V_charge_on_them_e": 0.59, "B3LYP-D4_bonds_to_the_centre_Å": {"OH": [2.038], "H₂O": [2.064, 2.066, 2.076, 2.081, 2.099]}, "ωB97M-V_chemical_potential_less_that_with_no_outer_waters_kJ_per_mol": -75.6}, {"hydrogen_bonds_given_to_the_outer_waters": 10, "hydrogen_bonds_taken_from_them": 3, "ωB97M-V_charge_on_them_e": 0.6, "B3LYP-D4_bonds_to_the_centre_Å": {"OH": [2.044], "H₂O": [2.067, 2.068, 2.07, 2.081, 2.089]}, "ωB97M-V_chemical_potential_less_that_with_no_outer_waters_kJ_per_mol": -76.6}, {"hydrogen_bonds_given_to_the_outer_waters": 11, "hydrogen_bonds_taken_from_them": 6, "ωB97M-V_charge_on_them_e": 0.6, "B3LYP-D4_bonds_to_the_centre_Å": {"OH": [2.038], "H₂O": [2.068, 2.072, 2.073, 2.082, 2.107]}, "ωB97M-V_chemical_potential_less_that_with_no_outer_waters_kJ_per_mol": -70.1}], "the_first_cluster's_B3LYP-D4_atoms_Å": "Ir 0.000 0.000 0.000; O 0.365 2.043 -0.037; O -0.357 -2.027 0.149; O -1.249 0.175 -1.601; O -1.594 0.252 1.314; O 1.242 -0.220 1.678; O 1.565 -0.164 -1.339; H -1.549 -0.459 2.017; H 0.407 -2.633 -0.123; H 1.895 -0.963 1.569; H 2.479 -0.068 -0.931; H -0.411 2.564 0.331; H -1.088 1.022 -2.041; H -2.447 0.084 0.819; H 1.565 -0.978 -1.922; H -1.187 -2.351 -0.321; H 1.803 0.589 1.793; H 0.557 2.352 -0.968; O 1.645 -3.561 -0.501; H 1.762 -3.245 -1.423; H 2.329 -3.095 0.033; O -3.526 -0.283 -0.425; H -4.286 0.288 -0.609; H -2.784 0.001 -1.042; O 3.915 0.206 -0.206; H 4.671 0.478 -0.783; H 3.707 0.962 0.384; O 1.062 2.340 -2.578; H 1.415 1.434 -2.460; H 1.835 2.896 -2.760; O -2.553 -2.853 -1.070; H -2.229 -2.657 -1.978; H -3.131 -2.091 -0.856; O -1.175 -1.856 -3.265; H -1.197 -1.018 -2.704; H -1.549 -1.617 -4.127; O -1.762 3.069 1.120; H -1.914 2.197 1.535; H -1.593 3.680 1.855; O 1.455 -2.278 -2.937; H 0.500 -2.199 -3.204; H 1.978 -2.234 -3.752; O -1.345 -1.935 2.801; H -0.689 -1.901 3.514; H -0.859 -2.270 2.020; O 2.700 2.046 1.477; H 1.945 2.402 0.963; H 2.917 2.708 2.151; O 6.026 0.871 -1.816; H 5.857 0.670 -2.751; H 6.240 1.818 -1.807; O 3.191 -2.005 1.155; H 3.680 -1.292 0.675; H 3.783 -2.327 1.852"}], "run_times": ["a search by a learned potential (OrbMol-v2, with a cheap continuum), with single points by B3LYP-D4 in C-PCM water in PySCF, 3 runs (3 to 18 atoms): 18 to 198 s each on 8 vCPUs (AMD EPYC).", "relaxation of the likeliest forms by B3LYP-D4 in C-PCM water, in PySCF, 3 runs (17 to 18 atoms): 829 to 900 s each on 8 vCPUs (AMD EPYC).", "a search by a learned potential (OrbMol-v2, with a cheap continuum), with single points and forces by B3LYP-D4 in C-PCM water in PySCF, 3 runs (17 to 18 atoms): 129 to 252 s each on 8 vCPUs (AMD EPYC, Intel Xeon).", "relaxation of the likeliest forms by B3LYP-D4 in C-PCM water, in PySCF (3 atoms): 17 s on 4 vCPUs (AMD EPYC).", "vibrations by B3LYP-D4 in C-PCM water, in PySCF, 2 runs (2 to 3 atoms): 5 to 7 s each on 4 vCPUs (AMD EPYC).", "def2-TZVPD single points in PySCF, in four functionals in SMD water, and in ωB97M-V also in C-PCM and a vacuum, 10 runs (2 to 18 atoms): 5 to 411 s each on 4 vCPUs (AMD EPYC, Intel Xeon).", "vibrations by B3LYP-D4 in C-PCM water, in PySCF, 2 runs (17 to 18 atoms): 253 to 260 s each on 16 vCPUs (AMD EPYC, Intel Xeon).", "a search of outer waters by a learned potential (OrbMol-v2, with a cheap continuum), 6 runs (53 to 54 atoms): 520 to 961 s each on 32 vCPUs (AMD EPYC, Intel Xeon).", "relaxation with outer waters by B3LYP-D4 in C-PCM water, in PySCF, 6 runs (53 to 54 atoms): 652 to 1,269 s each on 16 vCPUs (AMD EPYC, Intel Xeon).", "vibrations with outer waters by B3LYP-D4 in C-PCM water, in PySCF, 15 runs (53 to 54 atoms): 1,507 to 2,168 s each on 32 vCPUs (AMD EPYC, Intel Xeon).", "def2-TZVPD single points in PySCF, in three functionals in SMD water, 6 runs (53 to 54 atoms): 1,158 to 1,793 s each on 16 vCPUs (AMD EPYC, Intel Xeon).", "relaxation by B3LYP-D4 in C-PCM water, in PySCF (2 atoms): 17 s on 4 vCPUs (AMD EPYC)."]}